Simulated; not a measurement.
{"formula": "Rb4Np3PuO12", "space_group": "C2/m", "property": "orbital make-up of the electronic states", "method": {"name": "r²SCAN+U (U = 1 eV on Np and 1 eV on Pu), with Löwdin's projections of the states", "program": "dft", "known_error": "We haven't tested it with a U on an f shell, and without a U another choice of orbitals often changes a share by 10 to 60% of itself, and typically moves a centre by 0.1 eV, or by 0.3 for an early metal's d and 0.7 for a metal's p."}, "notes": ["The DFT code projects the states on free atoms' orbitals, made orthogonal by Löwdin's method, and our own script averages over energy, so counts and shares are approximate.", "A shell's centre is the mean energy of the middle 80% of its filled states, over all its element's atoms, and its marks are the means around their 10% and 90% points. Its count includes its share of the bonds, so a formally empty shell has one too.", "What a shell has below the lowest energy that is counted, as in the 2s bands of N, O and F, is left out, so its count can be short.", "Energies are from the valence-band top, and states are counted down to −12 eV, or −17 for Rb 4p. A shell may have gaps between its marks, so its centre is a mean and needn't be a level. Weight in a distant band can pull a mark far out, and the centre too.", "The U lowers the filled states of the shell that it acts on and raises the empty ones, so these figures depend on its size.", "In reality the 5f states of Np and Pu are much changed by spin–orbit coupling and by correlation, which are left out, so their figures are only a rough guide.", "The shares of the highest filled and the lowest empty state are means over any states that are degenerate with them. Those within 0.3 eV can differ, since a flatter band nearby can outweigh that state.", "The rest of the states lies in shells that aren't named, such as most elements' outer s, or in no orbital, as between the atoms. Most metals' empty p shells aren't projected on, so their neighbours' counts and shares take in part of that weight.", "The d shells of Np and Pu are wide enough to take in part of the neighbours' states, so their weight in the filled states can be too high.", "These states are calculated without spin–orbit coupling, which would split Rb 4p.", "The remaining notes are on the crystal's structure and ground state.", "The ground state's moments on neptunium and plutonium are the spins alone, without the orbital moments that spin–orbit coupling brings. The real moments on neptunium and plutonium, and their order, may be quite different, or they may vanish.", "r²SCAN+U can choose the wrong magnetic order, or give one to a crystal that really has none.", "With a U, an order of the f orbitals can distort a crystal far more than it really does."], "caution": "The crystal's structure or ground state is in some doubt; see the notes after the results.", "values": {"filled_shells": {"Rb 4p": {"electrons_per_atom": 5.9, "centre_eV": -9.71, "lower_mark_eV": -9.9, "upper_mark_eV": -9.3}, "Np 6d": {"electrons_per_atom": 1.6, "centre_eV": -3.67, "lower_mark_eV": -6.0, "upper_mark_eV": -2.5}, "Np 5f": {"electrons_per_atom": 3.6, "centre_eV": -1.79, "lower_mark_eV": -3.3, "upper_mark_eV": -0.2}, "Pu 6d": {"electrons_per_atom": 1.4, "centre_eV": -3.54, "lower_mark_eV": -6.8, "upper_mark_eV": -2.2}, "Pu 5f": {"electrons_per_atom": 4.8, "centre_eV": -1.55, "lower_mark_eV": -3.3, "upper_mark_eV": -0.5}, "O 2p": {"electrons_per_atom": 4.7, "centre_eV": -2.71, "lower_mark_eV": -4.2, "upper_mark_eV": -1.4}}, "shares_within_0.3_eV_of_the_valence_band_top_percent": {"Np 5f": 71, "O 2p": 24, "Pu 5f": 2, "Np 6d": 1, "the rest": 2}, "shares_within_0.3_eV_of_the_conduction_band_bottom_percent": {"Pu 5f": 56, "Np 5f": 34, "O 2p": 6, "the rest": 3}, "shares_of_the_highest_filled_state_percent": {"Np 5f": 69, "O 2p": 29, "Np 6d": 1, "Pu 6d": 1, "the rest": 2}, "shares_of_the_lowest_empty_state_percent": {"Pu 5f": 57, "Np 5f": 36, "O 2p": 4, "the rest": 3}}, "structure": {"cell": {"a": 8.645, "b": 12.226, "c": 7.501, "beta": 124.99}, "sites": [["Rb", "2a", 0, 0, 0], ["Rb", "2b", 0, 0.5, 0], ["Rb", "4f", 0.25, 0.25, 0.5], ["Np", "2c", 0, 0, 0.5], ["Np", "4e", 0.25, 0.25, 0], ["Pu", "2d", 0, 0.5, 0.5], ["O", "4g", 0, 0.2516, 0], ["O", "4i", 0.2509, 0, 0.4995], ["O", "8j", 0.1168, 0.1179, 0.7343], ["O", "8j", 0.1332, 0.3688, 0.7684]], "relaxed_in": "r²SCAN+U (U = 1 eV on Np and 1 eV on Pu)", "starting_structure": "a calculated one from the Alexandria database"}, "ground_state": {"method": "r²SCAN+U", "program": "dft", "energy_above_hull_meV_per_atom": 50, "magnetic_order": "antiferromagnetic", "kind_of_order_is_decided_in_this_method": false}, "notes_on_the_results": {"notes": ["The highest energy at which Rb 4p holds most of the states is −9.52 eV, and the next band begins 4.45 eV above that.", "The remaining notes are on the crystal's structure and ground state.", "The crystal's structure is within 0.1 Å of space group I4/mmm.", "The crystal's relaxation began in space group Im-3m with 20 atoms in the primitive cell, and didn't keep that symmetry.", "The magnetic order is undecided, since the lowest states are too close to rank with confidence.", "The gap depends on the order: in r²SCAN+U and on the same k-points, another state, with a net moment of 9.0 μB per formula unit, has a gap that is 0.22 eV narrower.", "The electrons with a U may settle in several states, and this is the lowest that a search found in this cell."]}, "run_times": {"this_property": ["r²SCAN+U single point with density of states (40 atoms, 3×3×3 k-mesh, 7×7×7 k-mesh for the density of states, spin-polarised): 3.5 min on 16 vCPUs (Intel Xeon)."]}}